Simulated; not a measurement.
{"formula": "Ti3Cu2In2", "space_group": "Cmmm", "property": "electric field gradients and quadrupole couplings", "method": {"name": "r²SCAN", "program": "dft", "known_error": "In our tests on 74 crystals, none a known magnet or with a U, 83 quadrupole couplings lay typically 10% from the measured ones, but small ones can be far off, and in four salts with nearly degenerate d orbitals Fe's Mössbauer splittings were mostly 1.6 to 3 times too large."}, "notes": ["The gradients are for atoms at rest. Vzz is the tensor's principal value of largest size. A coupling is the size of eQVzz/h, for the isotope's tabulated quadrupole moment Q (Stone, IAEA, INDC(NDS)-0833, 2021). A site's number counts its element's sites in the structure's order.", "Spin–orbit coupling is left out, which can move the gradients at and beside In. In our tests it moved some heavy elements' by next to nothing, and Bi's in Bi₂Se₃ by over half.", "The gradients are those of the magnetic state, whose order, uneven filling of the orbitals or slight distortion can give a site a gradient or an asymmetry that the structure's symmetry forbids. Where it makes a site's atoms differ, the largest is given. An NQR line leaves out the hyperfine field of that order, which would split it.", "The remaining notes are on the crystal's structure and ground state.", "r²SCAN can give a metal moments that are too large, or that the real one lacks, and can choose the wrong order."], "caution": "Some of these results are doubtful; see the notes after them.", "structure": {"cell": {"a": 4.241, "b": 18.98, "c": 2.915}, "sites": [["Ti", "2a", 0, 0, 0], ["Ti", "4i", 0, 0.1637, 0], ["Cu", "4j", 0, 0.2812, 0.5], ["In", "4j", 0, 0.4192, 0.5]], "relaxed_in": "r²SCAN", "starting_structure": "a calculated one from the Alexandria database"}, "values": {"sites": {"Ti1": {"Vzz_1e21_V_per_m2": -0.81, "asymmetry": 0.43, "isotope": "49Ti", "quadrupole_coupling_size_MHz": 4.82, "highest_NQR_line_MHz": 1.01}, "Ti2": {"Vzz_1e21_V_per_m2": -2.65, "asymmetry": 0.11, "isotope": "49Ti", "quadrupole_coupling_size_MHz": 15.8, "highest_NQR_line_MHz": 3.38}, "Cu": {"Vzz_1e21_V_per_m2": 4.82, "asymmetry": 0.79, "Vzz_axis": "along c", "isotope": "63Cu", "quadrupole_coupling_size_MHz": 25.7, "highest_NQR_line_MHz": 14.1}, "In": {"Vzz_1e21_V_per_m2": -10.7, "asymmetry": 0.82, "isotope": "115In", "quadrupole_coupling_size_MHz": 199, "highest_NQR_line_MHz": 31.3}}}, "ground_state": {"method": "r²SCAN", "program": "dft", "energy_above_hull_meV_per_atom": 52, "magnetic_order": "antiferromagnetic"}, "notes_on_the_results": {"notes": ["By Löwdin's projections, Cu's d orbitals hold 9.68 electrons, and dxy + dx²−y² − (dxz + dyz)/2 − dz² is −0.04, with z along the axis of Vzz. These counts move charge from anions to cations, so they compare only between sites with like neighbours, and to about 0.03 electron. A positive imbalance makes Vzz more positive, but uneven p orbitals, which aren't counted, often outweigh it.", "At Ti1, Ti2 and In, a coarser mesh of k-points may change the gradient by up to a quarter, or by 0.04 × 10²¹ V/m² where it is small.", "Where the asymmetry is near 1, Vzz's sign and axis say little."]}, "run_times": {"this_property": ["r²SCAN single point with electric field gradients, 2 runs (14 atoms, spin-polarised): 46 s (360 k-points) and 83 s (840 k-points) on 16 vCPUs (AMD EPYC).", "r²SCAN single point (14 atoms, 360 k-points, spin-polarised): 50 s on 16 vCPUs (AMD EPYC).", "Together these used 48 vCPU-minutes."]}}